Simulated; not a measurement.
{"series": "Binding of NH₂OH, to give Zn(II) with n × hydroxylamine, at a net charge of +2", "what_changes": "the number of ligands, n", "about": "These values are gathered from the members' own records, and the series may have further members that aren't given here. A pair of members is compared in the methods that have both. The methods disagree on it if two put it in opposite orders, each by more than any stated margin, and it's otherwise too close to tell if one is within that margin. Signs are counted likewise. A percentage is null where the mean size is within the margin. Agreement between methods doesn't show that they're right.", "quantities": [{"quantity": "log₁₀ K of binding, with 12 outer waters", "methods_and_checks": ["Single points in def2-TZVPD and SMD water, with any CCSD(T) in a local approximation (DLPNO) and near its basis limit, on B3LYP-D4's structures and vibrations of the lowest forms that a learned potential proposed, at 25 °C. Any CCSD(T) has ωB97M-V's outer waters. All methods share their arrangements, which scatter by about 6 kJ/mol a solute, so small differences between members may be chance. Against 553 binding constants that were measured, or follow from measured constants, ωB97M-V's values with 12 outer waters were 2.5 powers of ten off on average (50% of their mean size), with a mean error of +1.8. The other methods' average misses were: PBE0-D3(BJ) 3.3, r²SCAN-D4 2.9, CCSD(T) 2.5 (on 131). Between like-charged cases that differ only in the ion or the ligand, the 2741 changes were off by 67% of their measured mean size, and 92% of the 1754 of a power of ten or more had the right sign. Within one oxidation state, the 2708 changes were off by 67% of their measured mean size, and 92% of the 1736 of a power of ten or more had the right sign. The check of ωB97M-V, whose marks were 2 powers of ten, 50% and 85%, was missed."], "members": [{"member": "n = 1", "note": "[Zn(H₂O)₆]²⁺ + NH₂OH ⇌ [Zn(NH₂OH)(H₂O)₅]²⁺ + H₂O. Its record lists a doubt.", "ωB97M-V": 1.6, "PBE0-D3(BJ)": 2.0, "r²SCAN-D4": 1.6, "CCSD(T)": 1.5}, {"member": "n = 2", "note": "[Zn(NH₂OH)(H₂O)₅]²⁺ + NH₂OH ⇌ [Zn(NH₂OH)₂(H₂O)₄]²⁺ + H₂O. Its record lists a doubt.", "ωB97M-V": 3.8, "PBE0-D3(BJ)": 4.4, "r²SCAN-D4": 4.3, "CCSD(T)": 3.8}, {"member": "n = 3", "note": "[Zn(NH₂OH)₂(H₂O)₄]²⁺ + NH₂OH ⇌ [Zn(NH₂OH)₃(H₂O)₃]²⁺ + H₂O. Its record lists a doubt.", "ωB97M-V": 1.3, "PBE0-D3(BJ)": 1.9, "r²SCAN-D4": 1.2, "CCSD(T)": 1.4}], "agreement": {"margin": 0.5, "all methods": {"on_each_member's_sign": {"agree": 3, "disagree": 0}, "on_each_pair's_order": {"agree": 2, "disagree": 0, "too_close_to_tell": 1}}, "PBE0-D3(BJ) against ωB97M-V": {"on_each_member's_sign": {"agree": 3, "disagree": 0}, "on_each_pair's_order": {"agree": 2, "disagree": 0, "too_close_to_tell": 1}, "mean_difference": 0.533, "mean_absolute_difference_as_percent_of_the_mean_size": 23.9, "mean_absolute_difference_in_changes_between_members_as_percent_of_their_mean_size": 8.0}, "r²SCAN-D4 against ωB97M-V": {"on_each_member's_sign": {"agree": 3, "disagree": 0}, "on_each_pair's_order": {"agree": 2, "disagree": 0, "too_close_to_tell": 1}, "mean_difference": 0.133, "mean_absolute_difference_as_percent_of_the_mean_size": 9.0, "mean_absolute_difference_in_changes_between_members_as_percent_of_their_mean_size": 24.0}, "CCSD(T) against ωB97M-V": {"on_each_member's_sign": {"agree": 3, "disagree": 0}, "on_each_pair's_order": {"agree": 2, "disagree": 0, "too_close_to_tell": 1}, "mean_difference": 0.0, "mean_absolute_difference_as_percent_of_the_mean_size": 3.0, "mean_absolute_difference_in_changes_between_members_as_percent_of_their_mean_size": 8.0}}}, {"quantity": "log₁₀ K of binding, with no outer waters", "methods_and_checks": ["Single points in def2-TZVPD and SMD water, with any CCSD(T) in a local approximation (DLPNO) and near its basis limit, on B3LYP-D4's structures and vibrations of the lowest forms that a learned potential proposed, at 25 °C. Each species' form was chosen by ωB97M-V, allowing for outer waters, and so needn't be its lowest without them, or in another method. Against 553 binding constants that were measured, or follow from measured constants, ωB97M-V's values with no outer waters were 9.3 powers of ten off on average (185% of their mean size), with a mean error of +9.3. The other methods' average misses were: PBE0-D3(BJ) 10.0, r²SCAN-D4 10.1, LC-ωPBE-D3(BJ) 10.4, CCSD(T) 9.1 (on 188). Between like-charged cases that differ only in the ion or the ligand, the 2741 changes were off by 121% of their measured mean size, and 93% of the 1754 of a power of ten or more had the right sign. Within one oxidation state, the 2708 changes were off by 120% of their measured mean size, and 93% of the 1736 of a power of ten or more had the right sign. The check of ωB97M-V, whose marks were 2 powers of ten, 50% and 85%, was missed."], "members": [{"member": "n = 1", "note": "[Zn(H₂O)₆]²⁺ + NH₂OH ⇌ [Zn(NH₂OH)(H₂O)₅]²⁺ + H₂O. Its record lists a doubt.", "ωB97M-V": 1.2, "PBE0-D3(BJ)": 1.8, "r²SCAN-D4": 1.4, "LC-ωPBE-D3(BJ)": 1.9, "CCSD(T)": 1.2}, {"member": "n = 2", "note": "[Zn(NH₂OH)(H₂O)₅]²⁺ + NH₂OH ⇌ [Zn(NH₂OH)₂(H₂O)₄]²⁺ + H₂O. Its record lists a doubt.", "ωB97M-V": 1.7, "PBE0-D3(BJ)": 2.9, "r²SCAN-D4": 3.0, "LC-ωPBE-D3(BJ)": 2.7, "CCSD(T)": 1.6}, {"member": "n = 3", "note": "[Zn(NH₂OH)₂(H₂O)₄]²⁺ + NH₂OH ⇌ [Zn(NH₂OH)₃(H₂O)₃]²⁺ + H₂O. Its record lists a doubt.", "ωB97M-V": 1.6, "PBE0-D3(BJ)": 2.0, "r²SCAN-D4": 1.7, "LC-ωPBE-D3(BJ)": 2.2, "CCSD(T)": 1.7}], "agreement": {"margin": 0.5, "all methods": {"on_each_member's_sign": {"agree": 3, "disagree": 0}, "on_each_pair's_order": {"agree": 0, "disagree": 0, "too_close_to_tell": 3}}, "PBE0-D3(BJ) against ωB97M-V": {"on_each_member's_sign": {"agree": 3, "disagree": 0}, "on_each_pair's_order": {"agree": 0, "disagree": 0, "too_close_to_tell": 3}, "mean_difference": 0.733, "mean_absolute_difference_as_percent_of_the_mean_size": 48.9, "mean_absolute_difference_in_changes_between_members_as_percent_of_their_mean_size": null}, "r²SCAN-D4 against ωB97M-V": {"on_each_member's_sign": {"agree": 3, "disagree": 0}, "on_each_pair's_order": {"agree": 0, "disagree": 0, "too_close_to_tell": 3}, "mean_difference": 0.533, "mean_absolute_difference_as_percent_of_the_mean_size": 35.6, "mean_absolute_difference_in_changes_between_members_as_percent_of_their_mean_size": null}, "LC-ωPBE-D3(BJ) against ωB97M-V": {"on_each_member's_sign": {"agree": 3, "disagree": 0}, "on_each_pair's_order": {"agree": 0, "disagree": 0, "too_close_to_tell": 3}, "mean_difference": 0.767, "mean_absolute_difference_as_percent_of_the_mean_size": 51.1, "mean_absolute_difference_in_changes_between_members_as_percent_of_their_mean_size": null}, "CCSD(T) against ωB97M-V": {"on_each_member's_sign": {"agree": 3, "disagree": 0}, "on_each_pair's_order": {"agree": 0, "disagree": 0, "too_close_to_tell": 3}, "mean_difference": 0.0, "mean_absolute_difference_as_percent_of_the_mean_size": 4.4, "mean_absolute_difference_in_changes_between_members_as_percent_of_their_mean_size": null}}}, {"quantity": "the product's shortest bond from the centre to that ligand, in Å", "methods_and_checks": ["B3LYP-D4 in C-PCM water, with no outer waters. Each species' form was chosen by ωB97M-V, allowing for outer waters, and so needn't be its lowest without them, or in another method."], "members": [{"member": "n = 1", "note": "In [Zn(NH₂OH)(H₂O)₅]²⁺.", "B3LYP-D4": 2.136}, {"member": "n = 2", "note": "In [Zn(NH₂OH)₂(H₂O)₄]²⁺.", "B3LYP-D4": 2.083}, {"member": "n = 3", "note": "In [Zn(NH₂OH)₃(H₂O)₃]²⁺.", "B3LYP-D4": 2.085}]}]}